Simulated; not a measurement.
{"material": "ZrO2 with B on 12.5% of the cation sites and compensating vacancies on 3.12% of the O sites, stress-free", "series": ["ZrO2 with 4 X on cation sites and 2 anion vacancies, in a cell of 32 formula units, stress-free: the element X changes", "Fluorite oxides with 4 B on cation sites and 2 anion vacancies, in a cell of 32 formula units, stress-free: the host changes", "ZrO2 with 2n B on cation sites and n anion vacancies, in a cell of 32 formula units, stress-free: the number n changes"], "method": "Plane-wave PAW DFT in our DFT code, with static nuclei, in a neutral periodic cell of 32 formula units, Zr28B4O62. Structures were searched with the learned potential PET-MAD, which also proposed the steps, and relaxed on r²SCAN+rVV10's forces at the k-point (¼, ¼, ¼). Values in r²SCAN, PBEsol and LDA are each relaxed again in that functional, on its own lattice, and HSE06's are single points on the r²SCAN+rVV10 structures. Energies, gaps and charges are taken on four k-points that include Γ, after a search for lower electronic states, which also tries spin in the main method, and in the others if the gap is narrow. A gap is between the last filled and the first empty level there, a defect's included. The smooth cutoff is centred at 570 eV, or 510 eV in HSE06. The cell's edges are free and its angles held, but for the monoclinic phase's own. The polar phase's long axis is a, its polar and spacer layers alternate along b, and its polar axis is c. Space groups are those of the pure oxides. Each phase was tested for a plateau by relaxing its atoms further, towards 0.001 eV/Å, and then its cell if they moved, and any fall of over 0.5 meV per formula unit was kept. The cations are in one fixed quasi-random arrangement. VASP 6.6.1 repeated the r²SCAN+rVV10 points at (¼, ¼, ¼) and 600 eV. Coordinations are Hoppe's effective ones, with their weighted bond lengths. PET-MAD tried each compensating vacancy or guest anion on each site in turn, separately in each stress-free phase. With several such vacancies that reaches only a few of their arrangements, so a phase's lowest one may lie several to tens of meV per formula unit under the one that is given. The search for the tetragonal phase leans against forms in which Hf and Zr lose their eighth bond, and of two searches for a sevenfold phase, one that keeps it whole is preferred to one that half collapses. Two cells' levels are lined up by the mean electrostatic potential at their O atoms. There is no vibrational, surface or interface energy.", "known_errors": ["The checks against measurements give mean differences, for r²SCAN+rVV10 unless another method is named. Our marks were set beforehand. A value's is in brackets, and changes between compositions or stresses have to be within 50% of their size, with 80% going the right way.", "The polar phase's lattice constants, against measured ones of HfO2 with Ce, Y or Zr and of ZrO2: 0.6% off on 16 values (mark 1%). This met our marks.", "The HSE06 gap, against a film of Hf0.5Zr0.5O2: 6% too high on 1 value (mark 10%). This met our marks.", "The tetragonal phase's energy over the monoclinic's at 0 K, against the heats of that change in hot HfO2 and ZrO2: 28% too high on 2 values (mark 30%); the change is 98% off. This missed our marks.", "Whether the dopants with which one lab found a high remanent polarisation (Y, La, Sr, Ba, Nd, Sm and Er) favour polar over monoclinic HfO2, at 6.25%, more than those with a low one (Al, Ga, In, Mg, Co and Ni): 42 of 42 pairs go the right way. This met our marks. The order within either group wasn't tested.", "Which way HfO2's phases move with more Y, Sr, Ba, Mg or Ce, against experiment: 5 of 6 go the right way. This met our marks. The wrong one is Mg's.", "Other dopants weren't checked, nor the effects of vacancies or strain.", "VASP's r²SCAN+rVV10 differs by 6% on 23 energies (of 36 meV per formula unit on average).", "In undoped crystals, on 33 energies (of 47 meV per formula unit on average), the differences from the RPA are 6% for r²SCAN+rVV10, 33% for r²SCAN, 13% for PBEsol, 35% for LDA and 50% for HSE06.", "A doped cell's stress-free phases are searched twice, the second time harder. So a lower form may remain.", "Another quasi-random arrangement of the dopants changed 84 energies between phases by 24% on average, and 28 meV per formula unit at most."], "doubts": ["Some of these results are doubtful; see the notes after them."], "energy_over_the_polar_phase_meV_per_formula_unit": {"monoclinic (P2₁/c)": {"r²SCAN+rVV10": -43.8, "PBEsol": -57.8, "LDA": -45.2, "HSE06": -72.0, "r²SCAN+rVV10 in VASP": -44.0, "methods_agree_on_the_sign": "yes among these, but the polar phase isn't kept in r²SCAN"}, "antipolar orthorhombic (Pbca)": {"r²SCAN+rVV10": -1.5, "PBEsol": 1.8, "LDA": 4.0, "HSE06": 0.9, "r²SCAN+rVV10 in VASP": -1.2, "methods_agree_on_the_sign": "too close to tell among these, but the polar phase isn't kept in r²SCAN"}, "tetragonal (P4₂/nmc)": {"r²SCAN+rVV10": 50.9, "LDA": 30.2, "HSE06": 61.9, "r²SCAN+rVV10 in VASP": 53.1, "methods_agree_on_the_sign": "yes among these, but the polar phase isn't kept in r²SCAN, and there is no value in PBEsol"}}, "lowest_of_these": {"r²SCAN+rVV10": "monoclinic", "PBEsol": "monoclinic", "LDA": "monoclinic", "HSE06": "monoclinic", "r²SCAN+rVV10 in VASP": "monoclinic"}, "r²SCAN+rVV10_over_the_polar_phase_in_two_other_quasi_random_arrangements_searched_once_meV_per_formula_unit": [{"monoclinic": -70.7, "antipolar": -31.7, "tetragonal": 26.1}, {"monoclinic": -121.7, "antipolar": -115.2, "tetragonal": -28.8}], "changes": {"from": "ZrO2, stress-free", "the monoclinic (P2₁/c) phase's energy over the polar phase's, in meV per formula unit": {"r²SCAN+rVV10": -9.6, "PBEsol": -5.1, "LDA": -5.7, "HSE06": -9.3, "methods_agree_on_the_sign": "yes among these, but the polar phase isn't kept in r²SCAN"}, "the antipolar orthorhombic (Pbca) phase's energy over the polar phase's, in meV per formula unit": {"r²SCAN+rVV10": 12.3, "PBEsol": 13.0, "LDA": 17.2, "HSE06": 8.3, "methods_agree_on_the_sign": "yes among these, but the polar phase isn't kept in r²SCAN"}, "the tetragonal (P4₂/nmc) phase's energy over the polar phase's, in meV per formula unit": {"r²SCAN+rVV10": 24.1, "LDA": 20.1, "HSE06": 30.2, "methods_agree_on_the_sign": "yes among these, but the polar phase isn't kept in r²SCAN, and there is no value in PBEsol"}, "the polar phase's gap, in eV": {"r²SCAN+rVV10": -0.28, "PBEsol": -0.21, "LDA": -0.27, "HSE06": -0.29, "methods_agree_on_the_sign": "yes among these, but the polar phase isn't kept in r²SCAN"}, "the polar phase's last filled and first empty levels, in eV": {"HSE06": [0.2, -0.09]}}, "phases": {"polar orthorhombic (Pca2₁)": {"search": "PET-MAD relaxed 395 starts, of which 18 kept this phase, and r²SCAN+rVV10 refined 3.", "r²SCAN+rVV10": {"a_b_c_A": [5.248, 5.117, 5.028], "volume_per_cation_site_A3": 33.75, "by_element": {"B": {"coordination": 3.0, "bond_A": 1.383, "bader_charge_e": 2.42}, "Zr": {"coordination": 6.5, "bond_A": 2.137, "bader_charge_e": 2.69}, "O": {"coordination": 2.8, "bond_A": 1.984, "bader_charge_e": -1.37}}, "mean_anion_shifts_from_fluorite_A": {"tetragonal_along_a": 0.327, "polar_along_c": 0.204, "antipolar_along_c": 0.214}, "rms_shift_from_the_pure_phase_A": 0.36}, "PBEsol": {"a_b_c_A": [5.235, 5.113, 5.019]}, "LDA": {"a_b_c_A": [5.185, 5.072, 4.982]}, "gap_eV": {"r²SCAN+rVV10": 4.12, "PBEsol": 3.66, "LDA": 3.63, "HSE06": 5.23}, "lowest_sites_found": [{"what": "anion vacancy", "bonded_sites": ["B", "B", "Zr", "Zr"], "nearest_dopant_A": 2.1, "nearest_vacancy_A": 2.7}, {"what": "anion vacancy", "bonded_sites": ["B", "B", "Zr", "Zr"], "nearest_dopant_A": 2.2, "nearest_vacancy_A": 2.7}]}, "monoclinic (P2₁/c)": {"search": "PET-MAD relaxed 211 starts, of which 160 kept this phase, and r²SCAN+rVV10 refined 4.", "r²SCAN+rVV10": {"a_b_c_A": [5.297, 5.144, 5.174], "angles_deg": [90.0, 90.0, 98.6], "volume_per_cation_site_A3": 34.85, "by_element": {"B": {"coordination": 3.0, "bond_A": 1.383, "bader_charge_e": 2.43}, "Zr": {"coordination": 6.5, "bond_A": 2.132, "bader_charge_e": 2.68}, "O": {"coordination": 2.9, "bond_A": 1.983, "bader_charge_e": -1.37}}}, "r²SCAN": {"a_b_c_A": [5.314, 5.162, 5.182], "angles_deg": [90.0, 90.0, 98.7]}, "PBEsol": {"a_b_c_A": [5.289, 5.139, 5.166], "angles_deg": [90.0, 90.0, 98.9]}, "LDA": {"a_b_c_A": [5.245, 5.097, 5.129], "angles_deg": [90.0, 90.0, 98.9]}, "gap_eV": {"r²SCAN+rVV10": 4.17, "r²SCAN": 4.21, "PBEsol": 3.7, "LDA": 3.68, "HSE06": 5.3}, "last_filled_and_first_empty_levels'_shifts_from_the_polar_phase_eV": {"HSE06": [-0.11, -0.04]}, "lowest_sites_found": [{"what": "anion vacancy", "bonded_sites": ["B", "B", "Zr", "Zr"], "nearest_dopant_A": 2.2, "nearest_vacancy_A": 5.3}, {"what": "anion vacancy", "bonded_sites": ["B", "Zr", "Zr"], "nearest_dopant_A": 2.0, "nearest_vacancy_A": 5.3}]}, "antipolar orthorhombic (Pbca)": {"search": "PET-MAD relaxed 323 starts, of which 165 kept this phase, and r²SCAN+rVV10 refined 10.", "r²SCAN+rVV10": {"a_b_c_A": [5.222, 5.107, 5.039], "volume_per_cation_site_A3": 33.6, "by_element": {"B": {"coordination": 3.0, "bond_A": 1.386, "bader_charge_e": 2.42}, "Zr": {"coordination": 6.5, "bond_A": 2.137, "bader_charge_e": 2.69}, "O": {"coordination": 2.8, "bond_A": 1.984, "bader_charge_e": -1.37}}}, "r²SCAN": {"a_b_c_A": [5.235, 5.126, 5.053]}, "PBEsol": {"a_b_c_A": [5.213, 5.103, 5.03]}, "LDA": {"a_b_c_A": [5.17, 5.06, 4.991]}, "gap_eV": {"r²SCAN+rVV10": 3.99, "r²SCAN": 4.02, "PBEsol": 3.5, "LDA": 3.48, "HSE06": 5.12}, "last_filled_and_first_empty_levels'_shifts_from_the_polar_phase_eV": {"HSE06": [0.02, -0.09]}, "lowest_sites_found": [{"what": "anion vacancy", "bonded_sites": ["B", "B", "Zr", "Zr"], "nearest_dopant_A": 2.2, "nearest_vacancy_A": 3.6}, {"what": "anion vacancy", "bonded_sites": ["B", "B", "Zr", "Zr"], "nearest_dopant_A": 2.2, "nearest_vacancy_A": 3.6}]}, "tetragonal (P4₂/nmc)": {"search": "PET-MAD relaxed 395 starts, of which 11 kept this phase, and r²SCAN+rVV10 refined 3.", "r²SCAN+rVV10": {"a_b_c_A": [5.254, 4.991, 5.057], "volume_per_cation_site_A3": 33.15, "by_element": {"B": {"coordination": 3.4, "bond_A": 1.457, "bader_charge_e": 2.42}, "Zr": {"coordination": 6.2, "bond_A": 2.125, "bader_charge_e": 2.68}, "O": {"coordination": 2.8, "bond_A": 1.989, "bader_charge_e": -1.37}}, "rms_shift_from_the_pure_phase_A": 0.41, "share_of_Hf_and_Zr_with_eight_bonds_of_those_that_vacancies_allow": 0.29}, "LDA": {"a_b_c_A": [5.174, 4.952, 5.006]}, "gap_eV": {"r²SCAN+rVV10": 4.01, "LDA": 3.62, "HSE06": 5.18}, "last_filled_and_first_empty_levels'_shifts_from_the_polar_phase_eV": {"HSE06": [-0.01, -0.05]}, "lowest_sites_found": [{"what": "anion vacancy", "bonded_sites": ["B", "Zr", "Zr", "Zr"], "nearest_dopant_A": 2.1, "nearest_vacancy_A": 4.1}, {"what": "anion vacancy", "bonded_sites": ["B", "Zr", "Zr", "Zr"], "nearest_dopant_A": 2.1, "nearest_vacancy_A": 4.1}]}, "non-polar orthorhombic (Pbcn)": {"search": "PET-MAD relaxed 387 starts, of which 0 kept this phase, and r²SCAN+rVV10 refined 2.", "not_found": "In r²SCAN+rVV10 it relaxed to a structure nearer to the tetragonal phase. It ended 0.44 Å rms from the pure tetragonal phase, with 9 atoms over 0.7 Å from its sites, and 16% of the way to the antipolar phase. That end lies at +41.0 meV per formula unit from the polar phase."}}, "r²SCAN+rVV10_structure_of_the_polar_phase": {"cell_A": [[10.495, 0.0, 0.0], [0.0, 10.234, 0.0], [0.0, 0.0, 10.056]], "fractional_positions": {"B": "0.0530 0.9023 0.9990; 0.1967 0.4038 0.2574; 0.5556 0.4022 0.5050; 0.4434 0.8632 0.7431", "Zr": "0.0177 0.0176 0.4901; 0.9736 0.2364 0.2361; 0.9798 0.2447 0.7496; 0.0225 0.5297 0.0094; 0.0144 0.5115 0.4888; 0.9938 0.7518 0.2481; 0.9933 0.7495 0.7437; 0.2347 0.0262 0.2337; 0.2253 0.0261 0.7553; 0.2551 0.2484 0.9960; 0.2649 0.2538 0.5064; 0.2293 0.5041 0.7571; 0.2778 0.7379 0.9908; 0.2542 0.7571 0.4836; 0.4986 0.0029 0.0164; 0.5087 0.0234 0.4953; 0.4866 0.2627 0.2497; 0.4920 0.2587 0.7627; 0.5166 0.5262 0.9842; 0.4864 0.7380 0.2695; 0.7325 0.0110 0.2433; 0.7276 0.0116 0.7580; 0.7512 0.2405 0.0021; 0.7708 0.2367 0.4968; 0.7354 0.5199 0.2531; 0.7706 0.4939 0.7789; 0.7662 0.7508 0.0014; 0.7717 0.7575 0.4955", "O": "0.1339 0.1629 0.1283; 0.1112 0.1515 0.3715; 0.1351 0.1429 0.6174; 0.1192 0.1624 0.8639; 0.0818 0.4157 0.1871; 0.1864 0.4084 0.3958; 0.0759 0.3992 0.6540; 0.1631 0.4120 0.9249; 0.1300 0.6710 0.1125; 0.1021 0.6562 0.3838; 0.1529 0.6378 0.6235; 0.1199 0.6482 0.8687; 0.0649 0.9178 0.1347; 0.1622 0.9054 0.3819; 0.0824 0.9030 0.6543; 0.1634 0.9066 0.9200; 0.3828 0.1358 0.1273; 0.3587 0.1299 0.3758; 0.3847 0.1174 0.6312; 0.3556 0.1130 0.8816; 0.3036 0.3627 0.1941; 0.4484 0.3527 0.4445; 0.3238 0.3507 0.6782; 0.4170 0.3547 0.9292; 0.4035 0.6402 0.1084; 0.3614 0.6397 0.3871; 0.3675 0.6032 0.8598; 0.3329 0.8861 0.1253; 0.4136 0.8773 0.4077; 0.3306 0.8484 0.6720; 0.4293 0.8588 0.8800; 0.6218 0.1476 0.1261; 0.6138 0.1536 0.3731; 0.6362 0.1486 0.6303; 0.5945 0.1290 0.8792; 0.5703 0.4152 0.1616; 0.6655 0.4056 0.4243; 0.5704 0.4186 0.6392; 0.6495 0.3779 0.8867; 0.6426 0.6459 0.1246; 0.6301 0.6646 0.3839; 0.6435 0.6295 0.8682; 0.5689 0.9098 0.1841; 0.6799 0.9251 0.4403; 0.5510 0.9060 0.6803; 0.6809 0.9137 0.9382; 0.8644 0.1169 0.1224; 0.8680 0.1083 0.3699; 0.8873 0.1071 0.6207; 0.8423 0.1370 0.8606; 0.8230 0.3608 0.1578; 0.9220 0.3499 0.4084; 0.8250 0.3491 0.6541; 0.9045 0.3813 0.8979; 0.8881 0.6147 0.1326; 0.8662 0.6125 0.3779; 0.8874 0.6144 0.6267; 0.8828 0.6279 0.8815; 0.8180 0.8439 0.1848; 0.9248 0.8521 0.4259; 0.8145 0.8428 0.6880; 0.9465 0.8570 0.9348"}}, "notes_on_the_results": {"doubts": ["The cell that is listed as the polar phase is strongly distorted, and lies 26% of the way to the tetragonal phase. The other energies count from it.", "In r²SCAN, the polar phase distorted past our own limits for counting it as that phase, or changed its variant. It ended 0.36 Å rms from the pure polar phase, with 5 atoms over 0.7 Å from its sites, and 27% of the way to the tetragonal phase.", "The cell that is listed as tetragonal is so only on average. It has distorted with the cell's own period, and only 29% of the Hf and Zr that could have eight bonds keep them. An undistorted tetragonal phase would lie higher.", "In r²SCAN, the tetragonal phase distorted past our own limits for counting it as that phase. It ended 0.46 Å rms from the pure tetragonal phase, with 13 atoms over 0.7 Å from its sites, and 16% of the way to the monoclinic phase.", "In PBEsol, the tetragonal phase distorted past our own limits for counting it as that phase. It ended 0.49 Å rms from the pure tetragonal phase, with 13 atoms over 0.7 Å from its sites, and 18% of the way to the monoclinic phase."]}, "run_times": ["one phase's search with PET-MAD, and its r²SCAN+rVV10 relaxations in our DFT code, 20 runs (94 atoms): 571 to 5,930 s each on 8 vCPUs (AMD EPYC).", "tighter r²SCAN+rVV10 relaxations of the phases in our DFT code, 12 runs (94 atoms): 46 to 398 s each on 8 vCPUs (AMD EPYC, Intel Xeon).", "r²SCAN+rVV10 single points in our DFT code, with a search for lower electronic states and Bader charges (94 atoms): 2,332 s on 16 vCPUs (Intel Xeon).", "the phases, bands and saddle relaxed again in r²SCAN, in our DFT code, with steps from PET-MAD (94 atoms): 361 s on 8 vCPUs (Intel Xeon).", "tighter r²SCAN relaxations of the phases in our DFT code (94 atoms): 89 s on 8 vCPUs (AMD EPYC).", "r²SCAN single points in our DFT code, with a search for lower electronic states (94 atoms): 159 s on 16 vCPUs (Intel Xeon).", "the phases, bands and saddle relaxed again in PBEsol, in our DFT code, with steps from PET-MAD (94 atoms): 4,030 s on 8 vCPUs (AMD EPYC).", "tighter PBEsol relaxations of the phases in our DFT code (94 atoms): 124 s on 8 vCPUs (Intel Xeon).", "PBEsol single points in our DFT code, with a search for lower electronic states (94 atoms): 82 s on 16 vCPUs (AMD EPYC).", "the phases, bands and saddle relaxed again in LDA, in our DFT code, with steps from PET-MAD (94 atoms): 2,976 s on 8 vCPUs (AMD EPYC).", "tighter LDA relaxations of the phases in our DFT code (94 atoms): 176 s on 8 vCPUs (Intel Xeon).", "LDA single points in our DFT code, with a search for lower electronic states (94 atoms): 211 s on 16 vCPUs (Intel Xeon).", "HSE06 single points in our DFT code, with a search for lower electronic states (94 atoms): 47 s on one H100.", "r²SCAN+rVV10 single points in our DFT code, with a search for lower electronic states, 2 runs (94 atoms): 62 to 87 s each on 16 vCPUs (AMD EPYC)."]}